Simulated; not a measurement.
{"formula": "Ca2PdCu3Ge4", "space_group": "P-4m2", "property": "plasma frequency and Fermi velocity", "method": {"name": "r²SCAN", "program": "The DFT code and BoltzTraP2 26.3.1", "known_error": "In our tests on 28 metals, its plasma frequencies missed the measured ones by 13% in the median and were mostly too high, most of all in the magnets Fe and FeSn, at 1.7 and 2.6 times the measured."}, "notes": ["BoltzTraP2 interpolated the bands from 720 irreducible k-points. The sums over the Fermi surface are at 300 K, without spin–orbit coupling. The plasma frequency is Drude's, unscreened. All electrons are taken to have one mean free path λ, which isn't calculated. Correlations that make electrons heavier are left out."], "values": {"plasma_frequency_eV": 5.55, "rms_fermi_velocity_1e5_m_per_s": 7.19, "resistivity_times_mean_free_path_1e-16_ohm_m2": 12.2, "lowest_plasma_frequency_eV": 4.25, "highest_plasma_frequency_eV": 6.09, "resistivity_times_mean_free_path_along_best_axis_1e-16_ohm_m2": 10.1, "resistivity_times_mean_free_path_along_worst_axis_1e-16_ohm_m2": 20.3}, "structure": {"cell": {"a": 4.188, "c": 10.066}, "sites": [["Ca", "2g", 0, 0.5, 0.2497], ["Pd", "1a", 0, 0, 0], ["Cu", "1b", 0.5, 0.5, 0], ["Cu", "2g", 0, 0.5, 0.6306], ["Ge", "1c", 0.5, 0.5, 0.5], ["Ge", "1d", 0, 0, 0.5], ["Ge", "2g", 0, 0.5, 0.8678]], "relaxed_in": "r²SCAN", "starting_structure": "a calculated one from the Alexandria database"}, "ground_state": {"method": "r²SCAN", "program": "dft", "energy_above_hull_meV_per_atom": 49, "magnetic_order": "none"}, "notes_on_the_results": {"notes": ["The plasma frequency is 6.09 eV in the ab plane and 4.25 along c, with a root mean square of 5.55. On their own k-mesh, these sums have 0.40 states per eV and atom at the Fermi level.", "The resistivity times λ is 10.1 × 10⁻¹⁶ Ω m² in the ab plane and 20.3 along c, with a harmonic mean of 12.2."]}, "run_times": {"this_property": ["r²SCAN single point with band energies (10 atoms, 256 k-points, bands at 50 k-points): 19 s on 4 vCPUs (AMD EPYC).", "r²SCAN single point with band energies, 6 runs (10 atoms, 256 k-points): from 15 s (bands at 126 k-points) to 35 s (bands at 320 k-points) on 16 vCPUs (AMD EPYC), summing to 2.8 min.", "BoltzTraP2, band interpolation and Boltzmann transport, 4 runs (10 atoms, 6 bands): from 8 s (50 irreducible k-points) to 10 s (720 irreducible k-points) on 4 vCPUs (AMD EPYC), summing to 35 s.", "Together these used 48 vCPU-minutes."]}}